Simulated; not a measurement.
{"material": "amorphous SiO₂/largely crystalline HfO₂ with an oxide layer of 75% Ac and 25% Y", "family": "dipole layers between amorphous silica and largely crystalline hafnia", "design": {"dopant": "Y", "codopant": "Ac", "share": 75}, "added_cations_1e14_per_cm2": {"Ac": 5.44, "Y": 1.81}, "method": "Learned potentials made this structure. NEP89 quenched the two films, and PET-MAD relaxed them, and then, with every mass set to 25 u, melted the middle of the stack at 5000 K, held it at 3200 K for 4.5 ps, cooled it to 1400 K in 9 ps and then to 100 K, and relaxed it. r²SCAN at 500 eV (PAW, Γ point, dipole correction) then relaxed it for up to 12 steps, towards 0.12 eV/Å. Atoms tagged 0 stayed where the potentials put them, and those tagged 2 moved as one body. The undoped stacks' and crystalline oxides' values were calculated beforehand in the DFT code, with the same PAW files. A threshold shift is the vacuum step of a blank, which is the same stack with a layer of HfO₂, less this stack's.", "check_against_measurements": "This method missed its check: for six elements, differences between mean shifts were 0.32 V off, where 0.25 was allowed and predicting no change gives 0.44. That supports a large change's direction, and not its size. The other quantities are unchecked. No measured shift was compared for Ac. Measured with Y alone, in other stacks: −0.14 V for 0.1 nm of its oxide, and −0.22 V for 0.7 nm (Zheng et al., IEEE Transactions on Electron Devices, 2022).", "limits": "There is no silicon channel, gate metal or fixed charge, and the layer was put at the interface by hand. The potentials have no explicit long-range electrostatics. PET-MAD's energies favour large dipoles more than r²SCAN's do, so it probably exaggerates differences between layers. The slab's free faces can set its gap. The melt's height is fixed by an assumed volume for each oxide, which the added thickness mostly repeats.", "note": "This is one small glass. Its step scatters from glass to glass by 0.6 to 1.2 V, depending on the layer, so only the mean of many is a prediction. A state's shares are as the DFT code divides it among the atoms, and another division would give other shares.", "zero_of_the_shifts": "The blank only adds HfO₂ to HfO₂, which should shift nothing, yet its vacuum step lies 0.26 ± 0.05 V from that of the stack with no layer, for an unknown cause. So the zero of these shifts is unsure by about that much, and those from the blank were mostly more negative than the measured ones.", "threshold_shift_of_all_cells_V": {"mean": -0.555, "standard_error": 0.07, "cells": 128, "mean_from_the_stack_with_no_layer": -0.291}, "r2SCAN": {"vacuum_step_hafnia_less_silica_eV": -1.23, "slab_gap_eV": 4.11, "highest_filled_state_shares": {"Si": 0.0, "O": 0.89, "Hf": 0.01, "Ac": 0.1, "Y": 0.0}, "lowest_empty_state_shares": {"Si": 0.0, "O": 0.39, "Hf": 0.61, "Ac": 0.0, "Y": 0.0}, "threshold_shift_V": -0.565, "largest_force_left_eV_per_angstrom": 0.569, "dopants": {"Ac": {"effective_coordination_number": 5.39, "oxygen_bond_angstrom": 2.55, "share_of_its_oxygens_on_Si": 0.56, "share_of_its_oxygens_on_Hf": 0.37}, "Y": {"effective_coordination_number": 5.68, "oxygen_bond_angstrom": 2.292, "share_of_its_oxygens_on_Si": 0.54, "share_of_its_oxygens_on_Hf": 0.54}}, "Si_O_Si_bridges": 42, "oxygens_on_one_Si": 12, "O_O_bonds": 0}, "structure_from_the_learned_potentials": {"cell_angstrom": [10.5, 10.5, 29.0], "elements": "Si O O Si O O Si O O O O O O O O O O O Si Si O Si O O O O Si Si O O Si O O Si Si O Si O Si Si O O O O Si Si O O O O O O O Si Si O O O Si Si Si O O Si O O O Si O O O Si O O O O Hf O O O O Hf O O O O Hf O O O O O O Hf O Hf O O Hf O O O O Hf Hf Hf Hf Hf O Hf Hf Hf Hf O Hf Hf Hf O Hf O O O O Hf O Hf O O O O O O O O O O Hf O O Hf O Hf O O Ac Y Ac O Ac Ac O O O Ac O O O Y O O O O O Ac", "tags": "00100110100011011001000010011011101100100111100001101101110010010111010111121121111211222212122221221222112121112122112211122111221212221122211211111111111111111111", "positions_angstrom": [[9.808, 4.388, 5.837], [6.827, 3.411, 7.63], [0.862, 9.352, 10.225], [0.954, 9.727, 6.284], [6.502, 7.398, 5.288], [4.896, 6.839, 9.734], [2.965, 4.476, 8.964], [2.878, 5.903, 8.192], [8.195, 7.729, 9.624], [0.759, 0.532, 5.298], [5.803, 4.938, 5.84], [9.678, 7.114, 7.292], [4.789, 5.995, 12.313], [4.974, 0.824, 11.431], [9.866, 4.404, 7.451], [2.865, 8.231, 8.998], [0.07, 0.931, 11.628], [4.779, 7.23, 7.125], [6.358, 0.833, 6.272], [10.096, 10.286, 10.593], [8.28, 4.0, 5.442], [10.03, 7.358, 5.729], [0.396, 3.266, 5.344], [7.738, 0.859, 7.171], [6.015, 4.549, 10.149], [0.888, 8.255, 5.603], [6.811, 3.658, 6.034], [7.603, 8.743, 10.777], [3.358, 9.476, 11.116], [4.859, 0.7, 6.988], [0.047, 4.385, 8.891], [1.944, 7.34, 11.599], [6.616, 10.079, 14.465], [3.263, 0.778, 7.422], [5.846, 3.448, 8.932], [3.407, 4.788, 10.539], [3.914, 7.117, 8.468], [10.159, 9.804, 7.306], [6.484, 1.03, 10.8], [6.037, 6.415, 6.483], [4.265, 3.652, 8.449], [9.242, 6.238, 11.895], [6.177, 2.011, 9.558], [1.549, 3.701, 8.845], [4.902, 5.586, 10.776], [0.844, 1.93, 6.149], [7.196, 6.24, 7.642], [6.655, 10.052, 5.291], [10.175, 5.834, 5.162], [2.55, 1.382, 11.641], [9.474, 3.892, 10.069], [2.39, 1.992, 6.712], [9.068, 9.303, 11.394], [3.555, 0.545, 10.687], [7.415, 8.677, 5.685], [6.659, 8.166, 11.896], [8.656, 8.308, 13.953], [3.32, 0.824, 9.097], [9.21, 0.554, 7.818], [8.287, 7.394, 8.06], [1.39, 0.835, 12.653], [6.299, 2.237, 5.427], [8.869, 8.301, 5.041], [2.227, 8.46, 10.479], [10.222, 1.77, 7.349], [0.329, 5.787, 9.734], [7.357, 1.598, 11.989], [8.222, 9.722, 14.639], [7.6, 8.695, 7.328], [9.277, 0.498, 9.42], [2.43, 9.941, 6.952], [10.056, 5.151, 11.079], [0.326, 2.821, 19.112], [8.321, 9.315, 16.211], [4.702, 3.516, 19.242], [6.277, 9.074, 23.948], [6.447, 3.859, 18.286], [6.404, 4.854, 16.538], [2.779, 9.077, 23.95], [9.924, 5.511, 20.227], [9.821, 0.3, 20.318], [9.559, 8.996, 17.833], [2.994, 7.906, 19.73], [4.523, 6.671, 21.945], [10.24, 4.875, 16.356], [2.46, 1.69, 17.797], [4.522, 2.674, 23.522], [9.775, 6.635, 23.907], [1.025, 9.396, 22.136], [2.775, 3.822, 23.959], [6.366, 5.411, 20.078], [6.273, 1.381, 23.892], [7.662, 2.428, 18.842], [2.776, 0.011, 22.416], [1.018, 1.426, 21.937], [6.277, 0.012, 22.42], [4.521, 1.421, 21.936], [1.127, 5.993, 18.156], [9.777, 0.016, 22.422], [9.777, 9.079, 23.954], [8.299, 4.901, 18.44], [4.526, 9.394, 22.131], [8.026, 1.425, 21.94], [4.527, 7.928, 23.526], [1.052, 1.068, 19.509], [7.92, 0.846, 19.862], [1.023, 2.674, 23.527], [1.106, 6.475, 16.068], [6.27, 3.822, 23.949], [1.22, 6.942, 19.932], [8.154, 6.522, 19.661], [10.242, 4.49, 18.363], [8.028, 7.928, 23.527], [5.496, 2.262, 17.102], [6.274, 5.262, 22.425], [2.774, 5.263, 22.432], [4.4, 6.082, 19.652], [8.042, 7.38, 17.859], [1.026, 7.93, 23.532], [9.773, 1.383, 23.897], [3.885, 0.294, 14.797], [2.897, 6.527, 15.156], [2.641, 5.42, 20.349], [9.775, 5.265, 22.433], [8.029, 6.674, 21.944], [4.663, 5.662, 15.873], [0.423, 10.482, 17.954], [6.082, 0.107, 20.347], [8.026, 4.148, 22.139], [8.03, 9.396, 22.134], [0.48, 8.28, 16.441], [2.776, 6.635, 23.903], [4.108, 5.868, 17.738], [2.771, 1.38, 23.887], [1.025, 4.149, 22.144], [6.279, 6.632, 23.897], [4.47, 9.333, 19.85], [9.968, 7.955, 19.541], [4.521, 4.145, 22.134], [8.024, 2.676, 23.526], [9.773, 3.825, 23.959], [4.224, 1.695, 18.526], [2.922, 0.301, 20.134], [1.021, 6.676, 21.949], [2.505, 5.037, 13.024], [10.438, 7.926, 12.779], [1.746, 0.269, 15.721], [0.364, 6.353, 14.229], [8.215, 5.89, 15.101], [5.533, 2.031, 14.687], [6.905, 10.086, 10.162], [1.391, 9.828, 13.255], [5.636, 7.816, 19.26], [9.203, 2.57, 13.123], [7.666, 3.834, 14.273], [7.882, 9.943, 18.515], [9.157, 0.502, 14.372], [6.39, 8.788, 17.217], [4.156, 4.086, 14.694], [1.222, 1.894, 13.859], [0.45, 4.282, 12.119], [4.714, 10.161, 18.064], [5.731, 7.334, 15.399], [4.947, 8.653, 13.36]]}, "structure_after_r2SCAN": {"cell_angstrom": [10.5, 10.5, 29.0], "elements": "Si O O Si O O Si O O O O O O O O O O O Si Si O Si O O O O Si Si O O Si O O Si Si O Si O Si Si O O O O Si Si O O O O O O O Si Si O O O Si Si Si O O Si O O O Si O O O Si O O O O Hf O O O O Hf O O O O Hf O O O O O O Hf O Hf O O Hf O O O O Hf Hf Hf Hf Hf O Hf Hf Hf Hf O Hf Hf Hf O Hf O O O O Hf O Hf O O O O O O O O O O Hf O O Hf O Hf O O Ac Y Ac O Ac Ac O O O Ac O O O Y O O O O O Ac", "tags": "00100110100011011001000010011011101100100111100001101101110010010111010111121121111211222212122221221222112121112122112211122111221212221122211211111111111111111111", "positions_angstrom": [[9.808, 4.388, 5.837], [6.827, 3.411, 7.63], [0.88, 9.376, 10.05], [0.954, 9.727, 6.284], [6.502, 7.398, 5.288], [4.908, 6.809, 9.719], [2.968, 4.481, 8.974], [2.878, 5.903, 8.192], [8.232, 7.7, 9.624], [0.759, 0.532, 5.298], [5.803, 4.938, 5.84], [9.678, 7.114, 7.292], [4.848, 5.949, 12.303], [5.033, 0.624, 11.341], [9.866, 4.404, 7.451], [2.892, 8.253, 8.946], [0.214, 0.929, 11.543], [4.779, 7.23, 7.125], [6.358, 0.833, 6.272], [10.16, 10.295, 10.545], [8.28, 4.0, 5.442], [10.03, 7.358, 5.729], [0.396, 3.266, 5.344], [7.738, 0.859, 7.171], [6.036, 4.499, 10.15], [0.888, 8.255, 5.603], [6.811, 3.658, 6.034], [7.699, 8.737, 10.785], [3.296, 9.456, 11.092], [4.859, 0.7, 6.988], [0.058, 4.474, 8.882], [1.879, 7.348, 11.506], [6.79, 10.018, 14.761], [3.263, 0.778, 7.422], [5.832, 3.418, 8.924], [3.428, 4.781, 10.533], [3.914, 7.117, 8.468], [10.159, 9.804, 7.306], [6.49, 0.953, 10.679], [6.037, 6.415, 6.483], [4.265, 3.652, 8.449], [9.365, 6.447, 11.891], [6.093, 1.932, 9.459], [1.533, 3.736, 8.858], [4.927, 5.558, 10.768], [0.844, 1.93, 6.149], [7.196, 6.24, 7.642], [6.655, 10.052, 5.291], [10.175, 5.834, 5.162], [2.656, 1.422, 11.598], [9.493, 4.093, 10.1], [2.39, 1.992, 6.712], [9.163, 9.317, 11.375], [3.577, 0.499, 10.653], [7.415, 8.677, 5.685], [6.777, 8.226, 11.948], [8.904, 8.474, 14.122], [3.317, 0.814, 9.076], [9.21, 0.554, 7.818], [8.287, 7.394, 8.06], [1.483, 0.927, 12.636], [6.299, 2.237, 5.427], [8.869, 8.301, 5.041], [2.196, 8.458, 10.404], [10.222, 1.77, 7.349], [0.345, 5.946, 9.58], [7.348, 1.614, 11.816], [8.462, 9.965, 14.594], [7.6, 8.695, 7.328], [9.3, 0.547, 9.418], [2.43, 9.941, 6.952], [10.185, 5.417, 11.018], [0.687, 2.97, 18.92], [8.835, 9.99, 16.177], [5.016, 3.637, 19.254], [6.509, 9.272, 23.761], [6.741, 3.972, 18.204], [6.538, 4.548, 16.308], [3.01, 9.275, 23.763], [10.068, 5.634, 20.07], [10.043, 0.542, 20.138], [9.88, 9.224, 17.709], [3.281, 7.906, 19.49], [4.755, 6.869, 21.759], [10.322, 4.937, 16.321], [2.948, 1.79, 17.917], [4.753, 2.871, 23.335], [10.007, 6.833, 23.72], [1.257, 9.594, 21.95], [3.007, 4.02, 23.773], [6.64, 5.485, 20.035], [6.504, 1.578, 23.706], [8.358, 2.839, 18.691], [3.007, 0.209, 22.23], [1.249, 1.623, 21.75], [6.509, 0.21, 22.233], [4.753, 1.619, 21.75], [1.302, 5.913, 18.07], [10.008, 0.213, 22.236], [10.009, 9.277, 23.768], [8.324, 5.314, 18.17], [4.758, 9.592, 21.944], [8.257, 1.622, 21.754], [4.759, 8.125, 23.34], [1.403, 1.254, 19.375], [8.198, 1.13, 19.642], [1.254, 2.871, 23.34], [1.257, 6.47, 16.049], [6.502, 4.02, 23.763], [1.419, 6.995, 19.708], [8.231, 6.89, 19.407], [10.222, 4.518, 18.309], [8.26, 8.126, 23.34], [6.064, 2.096, 17.457], [6.505, 5.46, 22.239], [3.006, 5.461, 22.246], [4.666, 6.042, 19.585], [8.314, 7.711, 17.528], [1.258, 8.127, 23.345], [10.005, 1.581, 23.711], [4.2, 0.374, 14.67], [3.065, 6.402, 15.212], [2.861, 5.494, 20.202], [10.007, 5.463, 22.246], [8.26, 6.871, 21.758], [4.882, 5.65, 15.755], [0.833, 10.62, 17.867], [6.244, 0.45, 20.119], [8.258, 4.345, 21.953], [8.261, 9.594, 21.948], [0.728, 8.291, 16.461], [3.007, 6.832, 23.716], [4.628, 5.892, 17.681], [3.003, 1.578, 23.701], [1.256, 4.347, 21.958], [6.51, 6.83, 23.711], [4.748, 9.26, 19.679], [10.176, 8.072, 19.397], [4.752, 4.342, 21.948], [8.255, 2.874, 23.34], [10.004, 4.022, 23.772], [4.659, 1.702, 18.837], [3.23, 0.328, 20.069], [1.253, 6.874, 21.762], [2.642, 4.896, 13.078], [10.628, 8.046, 12.891], [2.181, 0.57, 15.725], [0.529, 6.4, 14.213], [8.377, 5.969, 14.988], [6.069, 2.252, 14.856], [6.996, 10.027, 10.061], [1.518, 9.956, 13.308], [6.142, 7.876, 19.303], [9.264, 2.772, 12.627], [7.809, 3.884, 14.067], [8.128, 10.093, 18.49], [9.06, 0.763, 13.906], [6.745, 9.162, 16.912], [4.347, 3.997, 14.686], [1.338, 2.08, 13.747], [0.613, 4.5, 11.963], [4.922, 10.091, 17.943], [5.967, 7.278, 15.29], [5.028, 8.885, 13.381]]}, "run_times": ["melt and quench of 2 cells with the learned potential PET-MAD, 64 runs (164 atoms): 2,298 to 8,428 s each on 4 vCPUs (AMD EPYC, Intel Xeon).", "r²SCAN relaxation, 128 runs (164 atoms): 363 to 3,059 s each on 16 vCPUs (AMD EPYC, Intel Xeon).", "HSE06 single point, 4 runs (164 atoms): 1,008 to 1,417 s each on 16 vCPUs (AMD EPYC, Intel Xeon)."]}